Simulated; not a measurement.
{"title": "Si in place of Al, by its depth in AlN(11-20)", "sort": "surface segregation", "process": "epitaxy on AlN from the vapour, or its doping, pretreatment or contamination", "equation": "Si (deep) + Al (shallow) → Si (shallow) + Al (deep)", "surface": "AlN(11-20): the unreconstructed a-plane. It is clean.", "series": [{"series": "surface segregation, as the crystal changes (dopant: Si; its sublattice: cation sites; face: (11-20); cover: none)", "what_changes": "the crystal", "here": "AlN"}, {"series": "surface segregation, as the face changes (dopant: Si; its sublattice: cation sites; crystal: AlN; cover: none)", "what_changes": "the face", "here": "(11-20)"}, {"series": "surface segregation, as the dopant changes (its sublattice: cation sites; crystal: AlN; face: (11-20); cover: none)", "what_changes": "the dopant", "here": "Si"}], "method": {"slab": "The slab has 8 atomic layers, and was built at the bulk's r²SCAN+rVV10 lattice constants. Its lowest layer is held, as is the underside's ending of H. The top's reconstruction and cover were chosen, and weren't tested against others. The dopant was relaxed from the lattice's sites, and from those with four neighbours in the lattice also with one bond stretched. No other form, such as an interstitial, was searched for. For this record DFT relaxed all but the 32 held atoms of the slab's 144 (Al₆₃SiN₆₄H₁₆), in a periodic cell of 10.75 by 9.95 Å at 90° (1.07 nm²) that is 25 Å high. Any DFT that went into making the slab beforehand, as for its lattice constants, was done in our DFT code, another plane-wave PAW code.", "dft": "Plane-wave PAW DFT in VASP 6.6.1, with a cutoff of 500 eV, a 2×2 mesh of k-points shifted from Γ by 0.5 and 0.5 of a step, Gaussian smearing of 0.02 eV and a dipole correction. The PAW datasets are VASP's Al, H_GW, N_GW_new and Si, whose projectors are applied in real space on slabs. Structures were converged on r²SCAN+rVV10's own forces, to 0.03 eV/Å unless a doubt says otherwise, by our optimiser, in which a learned potential only chooses the next point. Each energy is then a single point from a fresh start, with its total moment held at a whole number. Where a closed shell on a slab had orbitals that polarise easily, or a narrow gap, a start with opposed moments was tried too, and a triplet if that won, if the gap was narrow or, in r²SCAN+rVV10, if one atom had filled and empty levels close together. A molecule with a small gap was tried at other total moments. Other methods began from r²SCAN+rVV10's moments, and on a slab kept an open shell's total. The lowest state is given, and that search can miss a lower one. The values in HSE06-D3(BJ), rev-vdW-DF2 and RPBE are such single points on r²SCAN+rVV10's structures, and not those methods' own minima or saddles. RPBE has no dispersion term, so can put a state that dispersion binds, as it does a large adsorbed molecule, far too high. Short launches in RPBE start each run, seed its spins, and print the charges of r²SCAN+rVV10's orbitals, which they then hold still. Their energies and forces, of which VASP can warn, aren't used.", "search": "Each slab was relaxed by DFT from the built lattice, with no search for rebuilt forms, so a lower form may exist."}, "known_errors": ["This sort of step missed our check against measurements. Against 6 measured segregation enthalpies on Si(001) and Ge(001), r²SCAN+rVV10 was off by 0.29 eV on average (53% of their mean size), and too low in 4. On the same structures the error was 0.30 eV (53%) in HSE06-D3(BJ), 0.26 eV (47%) in rev-vdW-DF2, 0.28 eV (51%) in RPBE. Of 9 differences over 0.3 eV between those cases, r²SCAN+rVV10 had the right sign in 8, and was off by 0.39 eV (72%) on average. The references are all one laboratory's, from growth that may not have reached equilibrium, and no compound was checked. These checks, and any counts of repeated searches, are from calculations in our DFT code, another code. On our DFT code's structures for 81 cases, VASP's barriers and energies differed from that code's by a mean 0.016 eV in r²SCAN+rVV10 (1.4% of their mean size), by 0.009 eV or less in HSE06-D3(BJ) and RPBE (under 1%), and by 0.031 eV in rev-vdW-DF2 (3%). In the 38 quickest of 64 cases that were repeated whole, r²SCAN+rVV10's values differed by a median 0.013 eV (1%). But three of those searches ended with another path or site, and had values up to fourfold, or 1.5 eV, apart.", "In our DFT code, a finer k-mesh moved barriers and reaction energies by under 0.01 eV on average (under 1%), and by 0.17 eV at most.", "Segregation energies can depend more on the k-mesh than that average, where the dopant gives a carrier. A dopant can also give its carrier to the surface's own states, and its energy then needn't have levelled off by the deep reference's layer. Those tests were in our DFT code.", "Energies are electronic ones, extrapolated to no smearing, with no zero-point, thermal or entropy terms and no spin–orbit coupling. They hold for this slab and coverage, and the slab's size wasn't varied for this case."], "doubts": ["Some of these results are doubtful; see the notes after them."], "values": [{"quantity": "segregation energy to the top atomic layer", "definition": "The neutral slab's energy with the Si atom there, less that with it in the fifth atomic layer, so it's negative where the shallower site is favoured. There is one Si atom to 107 Å² of the face, so neither state is the dilute bulk's.", "eV": {"r²SCAN+rVV10": -1.54, "HSE06-D3(BJ)": -1.54, "rev-vdW-DF2": -1.33, "RPBE": -1.37}, "agreement": "The slab's 3 methods with dispersion agree on the sign, and span 0.21 eV, or 14% of r²SCAN+rVV10's value. RPBE, without dispersion, has the same sign as r²SCAN+rVV10."}, {"quantity": "segregation energy to the second atomic layer", "definition": "As for the value before, at this site.", "eV": {"r²SCAN+rVV10": -0.81, "HSE06-D3(BJ)": -0.84, "rev-vdW-DF2": -0.74, "RPBE": -0.74}, "agreement": "The slab's 3 methods with dispersion agree on the sign, and span 0.10 eV, or 12% of r²SCAN+rVV10's value. RPBE, without dispersion, has the same sign as r²SCAN+rVV10."}, {"quantity": "segregation energy to the third atomic layer", "definition": "As for the value before, at this site.", "eV": {"r²SCAN+rVV10": -0.48, "HSE06-D3(BJ)": -0.5, "rev-vdW-DF2": -0.44, "RPBE": -0.46}, "agreement": "The slab's 3 methods with dispersion agree on the sign, and span 0.06 eV, or 12% of r²SCAN+rVV10's value. RPBE, without dispersion, has the same sign as r²SCAN+rVV10."}, {"quantity": "segregation energy to the fourth atomic layer", "definition": "As for the value before, at this site.", "eV": {"r²SCAN+rVV10": -0.23, "HSE06-D3(BJ)": -0.23, "rev-vdW-DF2": -0.21, "RPBE": -0.2}, "agreement": "The slab's 3 methods with dispersion agree on the sign, and span 0.02 eV, or 9% of r²SCAN+rVV10's value. RPBE, without dispersion, has the same sign as r²SCAN+rVV10."}], "notes": ["HSE06-D3(BJ)'s exact exchange is on VASP's coarser grid (PRECFOCK = Fast). "], "states": {"about": "All of these are r²SCAN+rVV10's, unless a key names another method. An atom's number is its place in the cell, and a bonded neighbour is any atom within about 1.3 times the sum of the covalent radii, which at a saddle can be a mere contact. An atom's moment is that within its Voronoi cell. A slab's gap and edges are those of the whole thin slab at its k-points, surface states and underside included, so they aren't the material's own. Those points omit Γ, so they can overstate even the slab's gap, and serve only to compare states. The dipole is the whole cell's, and is positive where its positive end is on top. Bader's charges are from VASP's smooth valence density, in basins that critic2 found, and in tests lay up to 0.23 e from those of our DFT code (about 6% of Si's, and 10% of H's). ", "each": [{"state": "Si in the top atomic layer", "formula": "Al₆₃SiN₆₄H₁₆", "forms_relaxed_by_dft": 1, "bonded_neighbours_Å": {"Si10": "N12 1.72, N7 1.74, N24 1.84"}, "bader_charges_e": {"Si10": 2.26}, "moments_muB": {"cell": 1.0, "Si10": 0.68}, "gap_eV": {"r²SCAN+rVV10": 1.97, "HSE06-D3(BJ)": 2.53}, "band_edges_from_the_vacuum_eV": {"r²SCAN+rVV10": {"highest_filled": -4.21, "lowest_empty": -2.24}, "HSE06-D3(BJ)": {"highest_filled": -4.51, "lowest_empty": -1.98}}, "dipole_e_Å": 0.65, "positions_Å": "N7 4.60 4.40 18.05; Si10 6.23 5.03 18.12; N12 6.23 6.74 18.04; N24 7.14 4.42 16.64"}, {"state": "Si in the second atomic layer", "formula": "Al₆₃SiN₆₄H₁₆", "forms_relaxed_by_dft": 2, "bonded_neighbours_Å": {"Si22": "N4 1.70, N24 1.78, N20 1.79, N36 1.80"}, "bader_charges_e": {"Si22": 3.04}, "moments_muB": {"cell": 1.0, "Al5": 0.68}, "gap_eV": {"r²SCAN+rVV10": 0.93, "HSE06-D3(BJ)": 1.34}, "band_edges_from_the_vacuum_eV": {"r²SCAN+rVV10": {"highest_filled": -3.36, "lowest_empty": -2.43}, "HSE06-D3(BJ)": {"highest_filled": -3.52, "lowest_empty": -2.18}}, "dipole_e_Å": 0.46, "positions_Å": "N4 6.30 1.91 17.97; N20 8.83 1.93 16.58; Si22 7.14 2.49 16.60; N24 7.17 4.27 16.57; N36 6.33 1.94 15.10"}, {"state": "Si in the third atomic layer", "formula": "Al₆₃SiN₆₄H₁₆", "forms_relaxed_by_dft": 2, "bonded_neighbours_Å": {"Si42": "N24 1.75, N39 1.78, N44 1.78, N56 1.80"}, "bader_charges_e": {"Si42": 3.03}, "moments_muB": {"cell": 1.0, "Al10": 0.66}, "gap_eV": {"r²SCAN+rVV10": 1.01, "HSE06-D3(BJ)": 1.42}, "band_edges_from_the_vacuum_eV": {"r²SCAN+rVV10": {"highest_filled": -3.43, "lowest_empty": -2.42}, "HSE06-D3(BJ)": {"highest_filled": -3.61, "lowest_empty": -2.19}}, "dipole_e_Å": 0.32, "positions_Å": "N24 7.13 4.40 16.47; N39 4.59 4.42 15.03; Si42 6.28 4.98 15.06; N44 6.28 6.76 15.03; N56 7.11 4.42 13.57"}, {"state": "Si in the fourth atomic layer", "formula": "Al₆₃SiN₆₄H₁₆", "forms_relaxed_by_dft": 2, "bonded_neighbours_Å": {"Si54": "N36 1.75, N56 1.78, N52 1.78, N68 1.79"}, "bader_charges_e": {"Si54": 3.04}, "moments_muB": {"cell": 1.0, "Al10": 0.64}, "gap_eV": {"r²SCAN+rVV10": 0.77, "HSE06-D3(BJ)": 1.13}, "band_edges_from_the_vacuum_eV": {"r²SCAN+rVV10": {"highest_filled": -3.27, "lowest_empty": -2.5}, "HSE06-D3(BJ)": {"highest_filled": -3.39, "lowest_empty": -2.26}}, "dipole_e_Å": 0.1, "positions_Å": "N36 6.34 1.91 14.93; N52 8.85 1.92 13.48; Si54 7.17 2.50 13.50; N56 7.17 4.27 13.48; N68 6.33 1.93 12.03"}, {"state": "Si in the fifth atomic layer", "formula": "Al₆₃SiN₆₄H₁₆", "forms_relaxed_by_dft": 2, "bonded_neighbours_Å": {"Si74": "N56 1.76, N71 1.78, N76 1.78, N88 1.79"}, "bader_charges_e": {"Si74": 3.04}, "moments_muB": {"cell": 1.0, "Al10": 0.64}, "gap_eV": {"r²SCAN+rVV10": 0.77, "HSE06-D3(BJ)": 1.13}, "band_edges_from_the_vacuum_eV": {"r²SCAN+rVV10": {"highest_filled": -3.27, "lowest_empty": -2.5}, "HSE06-D3(BJ)": {"highest_filled": -3.38, "lowest_empty": -2.25}}, "dipole_e_Å": -0.09, "positions_Å": "N56 7.11 4.40 13.38; N71 4.59 4.41 11.93; Si74 6.27 4.98 11.95; N76 6.27 6.76 11.93; N88 7.11 4.42 10.47"}]}, "notes_on_the_results": {"doubts": ["As DFT relaxed the state “Si in the fourth atomic layer”, N36–Si54 formed.", "In the deep reference an unpaired carrier is trapped on Al10, 6.3 Å from the dopant. So that is no neutral dopant in the bulk, and each value depends on the reference's depth, through the two charges' attraction."]}, "run_times": ["r²SCAN+rVV10 relaxation in VASP, with the learned potential PET-MAD choosing the steps, 9 runs (144 atoms): 2,157 to 5,978 s each on 32 vCPUs (AMD EPYC, Intel Xeon).", "r²SCAN+rVV10 single point in VASP, after a rough start in RPBE, 9 runs (144 atoms): 386 to 1,261 s each on 32 vCPUs (AMD EPYC, Intel Xeon).", "rev-vdW-DF2 single point in VASP, after a rough start in RPBE, 5 runs (144 atoms): 500 to 801 s each on 32 vCPUs (AMD EPYC).", "RPBE single point in VASP, after a rough start in RPBE, 5 runs (144 atoms): 281 to 651 s each on 32 vCPUs (AMD EPYC, Intel Xeon).", "HSE06-D3(BJ) single point in VASP, after a rough start in RPBE, 5 runs (144 atoms): 4,925 to 8,813 s each on 32 vCPUs (AMD EPYC, Intel Xeon)."]}